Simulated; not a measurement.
{"formula": "FeNi6Zn5", "space_group": "Cmmm", "property": "relaxed structure and formation energy", "method": {"name": "r²SCAN", "program": "dft", "known_error": "On magnetic metals in our tests, it missed measured formation enthalpies by 0.08 eV per atom and volumes by 2% on average. Its competing phases and elements may have used any of our builds. Put on one zero, their energies agreed within 0.13 meV per atom in nine of ten, but about one magnetic run in fifty ended in another state."}, "notes": ["A learned potential took the relaxation's first steps, and DFT finished it. No distortion of lower symmetry was looked for, except any that an order of spins or orbitals brings, so the crystal may be unstable against one.", "The hull is built from a list of measured and predicted phases of these elements, in the same method. Most of those were relaxed by a learned potential and then loosely by DFT, which in a few left the potential's cell as it was.", "In our tests the cohesive energies of 22 transition metals missed by 0.4 eV per atom on average, and a compound carries its elements' errors in proportion.", "The states at the Fermi level are averaged over about 0.1 eV.", "A label such as Ni1 counts that element's sites, in the structure's order.", "The formation energy is relative to ferromagnetic bcc Fe, ferromagnetic fcc Ni and hcp Zn.", "Our list of phases has no other structure of this formula, so none was compared.", "r²SCAN puts the magnetic metals Cr, Fe and Co too low in energy beside many of their compounds, so one that has been made can seem unstable, most of all where that element is among its competing phases. In our tests, the formation energies of CoSb, Co₂P, Zr₂Co, HfCo₂, FeGe, FeSi and Cr₃Si lay about 0.1 to 0.2 eV per atom above measured ones, but those of Pt's alloys with Cr or Fe (CrPt₃, FePt, FePt₃ and Fe₃Pt) lay about as far below.", "r²SCAN can give a metal moments that are too large, or that the real one lacks, and can choose the wrong order."], "caution": "Some of these results are doubtful; see the notes after them.", "values": {"formation_energy_eV_per_atom": -0.209, "energy_above_hull_meV_per_atom": 20, "cohesive_energy_eV_per_atom": 3.54, "band_gap_eV": 0.0, "states_at_fermi_level_per_eV_per_atom": 0.35, "unenhanced_sommerfeld_coefficient_mJ_per_K2_per_mol_of_atoms": 0.83, "density_g_per_cm3": 8.81, "volume_Å3_per_atom": 11.54, "magnetic_order": "antiferromagnetic", "kind_of_order_is_decided_in_this_method": true, "net_moment_μB_per_formula_unit": 0.0, "dimensions_of_bonding": 3, "is_polar": false, "nearest_neighbours_Å": {"Fe–Ni": 2.46, "Ni–Zn": 2.46}, "neighbours": {"Fe": "8 Ni (4 at 2.46 and 4 at 2.47 Å) and 4 Zn at 2.68 Å [cuboctahedron]", "Ni1": "2 Fe at 2.46 Å, 6 Zn (2 at 2.46, 2 at 2.50 and 2 at 2.51 Å) and 4 Ni at 2.67 Å [cuboctahedron]", "Ni2": "1 Fe at 2.47 Å, 7 Zn (3 at 2.48, 3 at 2.49 and 1 at 2.51 Å) and 4 Ni (2 at 2.67 and 2 at 2.70 Å) [cuboctahedron]", "Zn1": "8 Ni (4 at 2.48 and 4 at 2.51 Å) and 4 Zn at 2.67 Å [cuboctahedron]", "Zn2": "8 Ni (2 at 2.46, 4 at 2.48 and 2 at 2.49 Å), 2 Zn at 2.67 Å and 2 Fe at 2.68 Å [cuboctahedron]", "Zn3": "8 Ni (4 at 2.49, 2 at 2.50 and 2 at 2.51 Å) and 4 Zn (2 at 2.67 and 2 at 2.69 Å) [cuboctahedron]"}, "shortest_distances_of_other_pairs_Å": {"Fe–Fe": 3.79}, "lowest_mixture_of_other_formulas": [{"formula": "NiZn", "space_group": "P4/mmm", "share_of_atoms": 0.833, "formation_energy_eV_per_atom": -0.254, "structure_is_from": "the Materials Project"}, {"formula": "FeNi", "space_group": "P4/mmm", "share_of_atoms": 0.167, "formation_energy_eV_per_atom": -0.105, "structure_is_from": "the Materials Project"}], "energy_above_that_mixture_meV_per_atom": 20}, "structure": {"cell": {"a": 3.79, "b": 11.356, "c": 6.434}, "sites": [["Fe", "2a", 0, 0, 0], ["Ni", "4l", 0, 0.5, 0.2445], ["Ni", "8n", 0, 0.1655, 0.2484], ["Zn", "2d", 0, 0, 0.5], ["Zn", "4i", 0, 0.3331, 0], ["Zn", "4j", 0, 0.334, 0.5]], "relaxed_in": "r²SCAN", "before_relaxation": {"source": "a calculated one from the Alexandria database", "space_group": "Cmmm", "cell": {"a": 4.162, "b": 12.504, "c": 5.541}, "sites": [["Fe", "2a", 0, 0, 0], ["Ni", "4l", 0, 0.5, 0.2455], ["Ni", "8n", 0, 0.1647, 0.2485], ["Zn", "2d", 0, 0, 0.5], ["Zn", "4i", 0, 0.3337, 0], ["Zn", "4j", 0, 0.3331, 0.5]]}}, "notes_on_the_results": {"notes": ["The crystal's relaxation moved far from the starting structure."]}, "run_times": {"relaxation_and_ground_state": ["The learned potential PET-OMat, first guess at the structure, which DFT may not use (12 atoms): 10 s on 4 vCPUs (AMD EPYC).", "r²SCAN single point, 2 runs (12 atoms): 20 s (324 k-points, light settings) and 23 s (72 k-points, spin-polarised) on 4 vCPUs (AMD EPYC).", "r²SCAN single point, 20 runs (spin-polarised): from 9 s (12 atoms, 420 k-points, light settings) to 97 s (48 atoms, 192 k-points) on 16 vCPUs (AMD EPYC), summing to 8.2 min.", "r²SCAN relaxation, 4 runs (spin-polarised): from 16 s (12 atoms, 300 k-points, 4 steps) to 3.0 min (48 atoms, 192 k-points, 4 steps) on 16 vCPUs, summing to 4.5 min.", "r²SCAN single point with band energies (24 atoms, 384 k-points, bands at 135 k-points, spin-polarised): 74 s on 16 vCPUs (AMD EPYC).", "Together these used 3.8 vCPU-hours."]}}